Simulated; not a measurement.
{"fragment": "TiI3", "formula": "TiI3", "face": "C54-TiSi₂(111)", "about": "Part of a network of reactions for the thermal atomic layer deposition of TiSi2 on itself. The slab was cut from the crystal at rev-vdW-DF2's lattice (a = 4.805, b = 8.267, c = 8.541 Å), and is 6.9 Å thick, with its lowest 42% of atoms held and Si outermost. In rev-vdW-DF2 it had the lowest surface energy of 26 endings of 9 low-index faces that aren't polar, each in its smallest cell, at chemical potentials midway between those of the film's equilibria with its two neighbouring solids. In rev-vdW-DF2's tests of this slab with Cl, CO and an adatom, a finer k-mesh than the energies' moved an energy of adsorption by up to 0.01 eV (1.1%), a wider cell (where the site was the same) by 0.006 eV (0.5%), and more held layers by 0.04 eV (3.5%), where the percentages are of those energies' mean size. The film is taken to be this form of the crystal, though it may grow in another, or be amorphous.", "method": "Plane-wave PAW DFT. rev-vdW-DF2 made the structures and vibrations, from starts that learned potentials proposed, and r²SCAN+rVV10, optB88-vdW and RPBE are single points on those structures. optB88-vdW is close kin to rev-vdW-DF2, so their agreement shows little, and RPBE has no dispersion, so it binds large fragments too weakly. A star marks what is adsorbed. Each fragment is alone in its cell on a clean face, where a film that grows is crowded and rough. Energies are electronic, with no zero-point energy unless they say so. The slab is Ti24Si48, with its lowest 30 atoms held, in a cell of 1.36 nm² by 22.5 Å, with a dipole correction. Its k-mesh is 2×2 shifted for structures and 3×3 for energies, which are extrapolated from a Gaussian smearing of 0.2 eV. Each energy had a search for lower electronic states. rev-vdW-DF2's also tested for a magnet, and the other methods have spin only where it found one. Free molecules and solids were relaxed in rev-vdW-DF2 too, in cells and meshes of their own, and each method has one cutoff for them and the slab. Atoms count as bonded within 1.22 times the sum of their covalent radii plus 0.1 Å, and hollows of different stacking aren't told apart. Wavenumbers are with the slab held still, so by the reduced mass the stretch of a bond to one of its atoms is too low, by up to about half where that atom is much the lighter.", "search": "The learned potential PET-MAD relaxed 112 starts, which were made by docking it at random sites. It then tried 64 changes to the lowest. Another learned potential relaxed 144 more starts. DFT relaxed 5 of the proposed structures.", "known_errors": ["Against 9 binding energies of H, O and small molecules on Ru, Rh and Ir, derived from measurements, the mean absolute error was 0.33 eV (29% of the mean size) in rev-vdW-DF2, 0.49 (43%) in r²SCAN+rVV10, 0.33 (29%) in optB88-vdW and 0.29 (25%) in RPBE. In rev-vdW-DF2, all of them were too strong. RPBE's error is mostly that of NH₃ and two alkanes, which it binds too weakly or not at all. In rev-vdW-DF2, 7 differences between them of over 0.2 eV (0.61 on average) were 25% off, and 100% had the right sign. So rev-vdW-DF2 missed our pass mark (0.2 eV and 25%, with differences under 50% off and 85% right in sign). Trends between faces are barely tested. No measured case had a halogen, a precursor or a large ligand, or was on Mo or a compound.", "In all 26 whole reactions that were checked against tabulated enthalpies (of metal halides, carbonyls and RuO₄), all four methods put the way from the gaseous precursor to the film too far uphill, by a mean 1.6 to 1.9 eV a molecule (47% to 57% of the mean size). Their spread doesn't show this error, and how it's shared among the steps is unknown.", "A random 75 early fragments were searched again, about three times as hard and from another seed. In rev-vdW-DF2 that found a state over 0.1 eV lower (3% of a mean formation energy) in 6 of them, by at most 0.8 eV. The larger ones among them had had about 50 to 65 starts on PET-MAD, where later ones have 112."], "first_starts_that_became_something_else_on_PET-MAD": {"TiI2* + I*": 2}, "adsorption_energy_eV": {"reaction": "TiI3(g) → TiI3*", "unpaired_electrons_in_the_gas": 1, "rev-vdW-DF2": -2.93, "r²SCAN+rVV10": -2.78, "optB88-vdW": -2.77, "RPBE": -1.29, "range": "1.64 eV, 67% of their mean size (0.16 eV without RPBE)", "signs": "agree"}, "formation_energy_eV": {"reaction": "Ti(solid) + 3 HI(g) → TiI3* + 1.5 H2(g)", "rev-vdW-DF2": -5.32, "r²SCAN+rVV10": -5.61, "optB88-vdW": -5.4, "RPBE": -3.88, "range": "1.73 eV, 34% of their mean size (0.29 eV without RPBE)", "signs": "agree"}, "desorption": {"about": "Whole, by detailed balance with an ideal gas, assuming that every collision sticks with no barrier, on 15 sites a nm². It may react sooner. The adsorbate's atoms vibrate harmonically on a rigid slab, with imaginary modes and those under 50 cm⁻¹ raised to that, which understates the entropy of what is loosely bound.", "°C": [200, 300, 400], "rev-vdW-DF2_zero_point_change_on_adsorbing_eV": 0.01, "free_energy_of_adsorption_at_10_Pa_eV": {"rev-vdW-DF2": [-1.52, -1.24, -0.97], "r²SCAN+rVV10": [-1.38, -1.1, -0.83], "optB88-vdW": [-1.37, -1.09, -0.81], "RPBE": [0.12, 0.39, 0.67]}, "log10_rate_constant_per_s": {"rev-vdW-DF2": [-12.6, -7.4, -3.7], "r²SCAN+rVV10": [-11.1, -6.2, -2.7], "optB88-vdW": [-11.0, -6.0, -2.6], "RPBE": [4.8, 7.0, 8.5], "range": [17.4, 14.4, 12.2], "range_without_RPBE": [1.6, 1.4, 1.1]}}, "in_rev-vdW-DF2": {"bonded": "Ti to 4 Si and 2 Ti; I to 1 Ti (×2); I to 1 Si and 1 Ti", "bonds_to_the_slab_Å": {"Ti1–Ti(s)": [2.67, 3.34], "Ti1–Si(s)": [2.69, 2.79, 2.88, 2.93], "I2–Ti(s)": [3.08], "I3–Si(s)": [2.9], "I3–Ti(s)": [3.09], "I4–Ti(s)": [3.2]}, "own_bonds_Å": {"Ti1–I2": 2.83, "Ti1–I3": 2.9, "Ti1–I4": 2.77}, "bader_charge_e": -0.18, "bader_charges_e": {"Ti1": 1.19, "I2": -0.46, "I3": -0.44, "I4": -0.47}, "work_function_eV": {"clean": 4.68, "with_it": 4.78}, "d_band_centre_of_the_bonded_atoms_when_clean_eV": 1.11, "moment_of_the_cell_μB": 0.62, "largest_move_of_a_slab_atom_Å": 0.17, "wavenumbers_cm-1": "30 35 37 49 53 63 74 78 93 157 196 206", "poses_and_their_eV_above_it_on_the_structures_mesh": [["Ti to 4 Si and 2 Ti; I to 1 Ti (×2); I to 1 Si and 1 Ti", 0.0], ["Ti to 4 Si and 2 Ti; I to 1 Si and 1 Ti; I to 1 Ti (×2)", 0.0]], "structure_Å": "Ti1 0.00 0.00 0.79; I2 0.47 2.48 2.06; I3 2.36 -0.98 2.16; I4 -2.14 -1.14 2.13; Ti(s) -0.17 0.01 -1.88; Ti(s) 2.80 -0.73 -0.89; Si(s) -1.10 -2.25 -0.75; Si(s) 1.73 1.54 -0.77; Si(s) 1.17 -2.51 0.00; Si(s) -2.03 1.55 -0.09; Ti(s) -0.20 3.09 -0.89; Ti(s) -3.10 -0.73 -0.90"}, "run_times": ["a search for a fragment's poses with the learned potential PET-MAD (76 atoms): 408 s on 16 vCPUs (AMD EPYC).", "relaxations with a learned potential, and not DFT (76 atoms): 12 s on one shared H100.", "rev-vdW-DF2 relaxation of a slab, 6 runs (72 to 76 atoms): 25 to 391 s each on 16 vCPUs (AMD EPYC).", "rev-vdW-DF2 single point on a slab, with a search for lower electronic states, 3 runs (72 to 76 atoms): 15 to 349 s each on 16 vCPUs (AMD EPYC).", "r²SCAN+rVV10 single point on a slab, with a search for lower electronic states, 2 runs (72 to 76 atoms): 68 to 318 s each on 16 vCPUs (AMD EPYC).", "optB88-vdW single point on a slab, with a search for lower electronic states, 2 runs (72 to 76 atoms): 23 to 223 s each on 16 vCPUs (AMD EPYC).", "RPBE single point on a slab, with a search for lower electronic states, 2 runs (72 to 76 atoms): 31 to 204 s each on 16 vCPUs (AMD EPYC).", "rev-vdW-DF2 force constants of an adsorbate by finite differences in the DFT code (76 atoms): 509 s on 16 vCPUs (AMD EPYC)."]}